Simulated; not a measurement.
{"formula": "LiBa4Sb3O12", "space_group": "Im-3m", "property": "orbital make-up of the electronic states", "method": {"name": "r²SCAN, with Löwdin's projections of the states", "program": "our DFT code", "known_error": "In our tests on 61 crystals, our DFT code and VASP agreed within 0.05 eV on a centre and 1 point on a share nine times in ten, but another choice of orbitals often changes a share by 10 to 60% of itself, and typically moves a centre by 0.1 eV, or by 0.3 for an early metal's d and 0.7 for a metal's p."}, "notes": ["Our DFT code projects the states on free atoms' orbitals, made orthogonal by Löwdin's method, and our own script averages over energy, so counts and shares are approximate.", "A shell's centre is the mean energy of the middle 80% of its filled states, over all its element's atoms, and its marks are the means around their 10% and 90% points. Its count includes its share of the bonds, so a formally empty shell has one too.", "What a shell has below the lowest energy that is counted, as in the 2s bands of N, O and F, is left out, so its count can be short.", "Energies are from the valence-band top, and states are counted down to −12 eV, or −17 for Ba 5p and Sb 5s. A shell may have gaps between its marks, so its centre is a mean and needn't be a level. Weight in a distant band can pull a mark far out, and the centre too.", "The shares of the highest filled and the lowest empty state are means over any states that are degenerate with them. Those within 0.3 eV can differ, since a flatter band nearby can outweigh that state.", "The rest of the states lies in shells that aren't named, such as most elements' outer s, or in no orbital, as between the atoms. Most metals' empty p shells aren't projected on, so their neighbours' counts and shares take in part of that weight.", "The empty d shell of Ba is projected on for the shares, and not for the counts.", "The d shell of Ba is wide enough to take in part of the neighbours' states, so its weight in the filled states can be too high.", "These states are calculated without spin–orbit coupling, which would split Ba 5p and Sb 5p.", "The remaining notes are on the crystal's structure and ground state.", "The gap in r²SCAN is typically 20 to 30% too narrow, by our tests."], "values": {"filled_shells": {"Ba 5p": {"electrons_per_atom": 5.9, "centre_eV": -10.22, "lower_mark_eV": -10.5, "upper_mark_eV": -9.1}, "Sb 5s": {"electrons_per_atom": 0.7, "centre_eV": -7.77, "lower_mark_eV": -9.7, "upper_mark_eV": -4.4}, "Sb 5p": {"electrons_per_atom": 1.1, "centre_eV": -4.49, "lower_mark_eV": -7.5, "upper_mark_eV": -2.1}, "O 2p": {"electrons_per_atom": 5.2, "centre_eV": -1.8, "lower_mark_eV": -5.2, "upper_mark_eV": -0.4}}, "shares_within_0.3_eV_of_the_valence_band_top_percent": {"O 2p": 96, "Ba 5d": 1, "the rest": 2}, "shares_within_0.3_eV_of_the_conduction_band_bottom_percent": {"Sb 5s": 38, "O 2p": 34, "Ba 5d": 3, "the rest": 26}, "shares_of_the_highest_filled_state_percent": {"O 2p": 99, "the rest": 1}, "shares_of_the_lowest_empty_state_percent": {"Sb 5s": 38, "O 2p": 31, "Ba 5d": 3, "the rest": 28}}, "structure": {"cell": {"a": 8.239}, "sites": [["Li", "2a", 0, 0, 0], ["Ba", "8c", 0.25, 0.25, 0.25], ["Sb", "6b", 0, 0.5, 0.5], ["O", "12d", 0.25, 0, 0.5], ["O", "12e", 0.269, 0, 0]], "relaxed_in": "r²SCAN", "starting_structure": "a calculated one from the Materials Project"}, "ground_state": {"method": "r²SCAN", "program": "our DFT code", "energy_above_hull_meV_per_atom": 0, "magnetic_order": "none"}, "notes_on_the_results": {"notes": ["The highest energy at which Ba 5p holds most of the states is −9.83 eV, and the next band begins 0.50 eV above that."]}, "run_times": {"this_property": ["Our DFT code, r²SCAN single point with density of states, 2 runs (20 atoms, 5×5×5 k-mesh, 10×10×10 k-mesh for the density of states): 14 to 19 s each on 16 vCPUs (AMD EPYC).", "Of these, the runs added for the analysis of the shells (methods run: r²SCAN) used 3.7 vCPU-minutes.", "Of these, the runs added for the analysis of the band edges (methods run: r²SCAN) used 5.1 vCPU-minutes.", "A calculation may also rest on runs that weren't added for it."]}}